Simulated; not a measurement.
{"formula": "MgTi3Pd12", "space_group": "P4/mmm", "property": "plasma frequency and Fermi velocity", "method": {"name": "r²SCAN", "program": "The DFT code and BoltzTraP2 26.3.1", "known_error": "In our tests on 28 metals, its plasma frequencies missed the measured ones by 13% in the median and were mostly too high, most of all in the magnets Fe and FeSn, at 1.7 and 2.6 times the measured."}, "notes": ["BoltzTraP2 interpolated the bands from 1467 irreducible k-points. The sums over the Fermi surface are at 300 K, without spin–orbit coupling. The plasma frequency is Drude's, unscreened. All electrons are taken to have one mean free path λ, which isn't calculated. Correlations that make electrons heavier are left out."], "structure": {"cell": {"a": 3.902, "c": 15.635}, "sites": [["Mg", "1a", 0, 0, 0], ["Ti", "1b", 0, 0, 0.5], ["Ti", "2g", 0, 0, 0.2458], ["Pd", "1c", 0.5, 0.5, 0], ["Pd", "1d", 0.5, 0.5, 0.5], ["Pd", "2h", 0.5, 0.5, 0.2536], ["Pd", "4i", 0, 0.5, 0.1304], ["Pd", "4i", 0, 0.5, 0.377]], "relaxed_in": "r²SCAN", "starting_structure": "a calculated one from the Alexandria database"}, "values": {"plasma_frequency_eV": 3.09, "rms_fermi_velocity_1e5_m_per_s": 3.37, "resistivity_times_mean_free_path_1e-16_ohm_m2": 20.4, "lowest_plasma_frequency_eV": 2.27, "highest_plasma_frequency_eV": 3.43, "resistivity_times_mean_free_path_along_best_axis_1e-16_ohm_m2": 17.6, "resistivity_times_mean_free_path_along_worst_axis_1e-16_ohm_m2": 30.2}, "ground_state": {"method": "r²SCAN", "program": "dft", "energy_above_hull_meV_per_atom": 0, "magnetic_order": "none"}, "notes_on_the_results": {"notes": ["The plasma frequency is 3.43 eV in the ab plane and 2.27 along c, with a root mean square of 3.09. On their own k-mesh, these sums have 0.48 states per eV and atom at the Fermi level.", "The resistivity times λ is 17.6 × 10⁻¹⁶ Ω m² in the ab plane and 30.2 along c, with a harmonic mean of 20.4."]}, "run_times": {"this_property": ["r²SCAN single point with band energies, 11 runs (16 atoms, 196 k-points): from 14 s (bands at 225 k-points) to 85 s (bands at 320 k-points) on 16 vCPUs, summing to 6.5 min.", "BoltzTraP2, band interpolation and Boltzmann transport, 5 runs (16 atoms, 10 bands): from 4 s (44 irreducible k-points) to 22 s (1,467 irreducible k-points) on 4 vCPUs (Intel Xeon), summing to 47 s.", "Together these used 1.8 vCPU-hours."]}}